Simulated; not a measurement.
{"formula": "CdS", "space_group": "Fm-3m", "property": "point defect", "of": {"defect": "Y on Cd's site"}, "method": {"name": "r²SCAN supercell at one k-point, searched from several starting structures in PBEsol, corrected for its size, and set against HSE06's band edges", "program": "VASP 6.6.1, with our DFT code for the band edges and the permittivity, and pydefect 0.10.1 for the correction"}, "notes": ["Charges from +1 to −1 were calculated, in a supercell of 54 atoms whose images lie 11.6 Å apart. There, at one mean-value k-point, away from Γ, VASP relaxed nine defect structures with PBEsol, and then, with r²SCAN, the best at each charge that the defect held. A relaxation stops, often at its first step in the second functional, once it is predicted to gain under 4 meV more in the first or 8 meV in the second, and that gain is counted. One that runs out of steps may have up to 50 meV left. The size correction (after Kumagai and Oba) uses a static permittivity of 29.", "Only the nearest neighbours are listed, so longer bonds may be left out.", "The remaining notes are on the crystal's structure and ground state.", "A real form can lie above another if it is made at high pressure or temperature. DFT can also misrank two forms, as r²SCAN puts rutile above anatase, and hcp Co above bcc."], "caution": "Some of these results are doubtful; see the notes after them.", "values": {"host_band_gap_eV": 1.24, "stable_charges": [1, 0], "transition_levels": [{"charges": "+1/0", "above_valence_band_eV": 1.23, "below_conduction_band_eV": 0.0, "kind": "shallow donor"}], "formation_energy_with_fermi_level_at_valence_band_top_eV": {"+1": -1.6, "0": -0.37}, "formation_energy_with_fermi_level_in_mid_gap_eV": -0.98, "growth_for_these_energies": {"favours_the_defect": "most", "chemical_potentials_from_elements_at_0_K_eV": {"Y": -3.92, "Cd": 0.0}, "in_equilibrium_with": ["elemental Cd", "solid Y₂CdS₄ from the Materials Project"]}}, "structure": {"cell": {"a": 5.453}, "sites": [["Cd", "4a", 0, 0, 0], ["S", "4b", 0.5, 0.5, 0.5]], "relaxed_in": "r²SCAN", "starting_structure": "a calculated one from the Materials Project"}, "ground_state": {"method": "r²SCAN", "program": "our DFT code", "energy_above_hull_meV_per_atom": 80, "magnetic_order": "none"}, "notes_on_the_results": {"notes": ["Its formation energy is below zero at every Fermi level, so either the crystal takes up this defect in bulk, or a competing phase that would limit it isn't listed.", "Aligned by the mean electrostatic potential, HSE06's valence-band top lies 0.37 eV below r²SCAN's, and its conduction-band bottom 0.14 eV above r²SCAN's, whose gap is 0.72 eV with the supercell's settings. Unless it is said below, a deep level stays put while those edges move, so its depth changes by that edge's shift.", "The level (+1/0) is shallow: no deeper state of its electron was found by a search that began in PBEsol, and a hydrogen-like model with a calculated band mass of 0.23 free-electron masses binds it by under 0.01 eV.", "At a charge of +1, it has 6 S at 2.74 Å, where Cd had 6 S at 2.73 Å.", "At a charge of −1 the extra electrons spread widely from each of the search's usual starting structures that settled in PBEsol, whose conduction band lies too low. So three distorted starting structures were relaxed again at a k-point where that band lies 0.35 eV higher. None gave a settled structure with those electrons localised in the gap. A DX centre isn't ruled out.", "The remaining notes are on the crystal's structure and ground state.", "The crystal lies 80 meV per atom above another structure of this formula, a measured one (COD 1011054) in space group P6_3mc.", "At its size, the gap in r²SCAN is typically 20 to 40% too narrow, by our tests, and can be under half the real one."], "on_the_method": {"known_error": "Twenty donors' levels were 0.15 eV from measured ones on average, but the seven deeper than 0.1 eV were 0.4 off and the worst 1.4; formation energies were 0.5 eV off for Schottky and Frenkel pairs, nearly all in halides, and a like calculation of neutral oxygen vacancies was 0.8 eV off."}}, "run_times": {"this_property": ["Our DFT code, r²SCAN single point (2 atoms, 6×6×6 k-mesh): 4 s on 4 vCPUs (Intel Xeon Platinum 8259CL).", "Our DFT code, HSE06 single point with band energies (2 atoms, 7×7×7 k-mesh, bands at 3 k-points): 32 s on 16 vCPUs (AMD EPYC).", "Our DFT code, r²SCAN single point with band energies (2 atoms, 432 k-points, bands at 4 k-points): 4 s on 4 vCPUs (AMD EPYC).", "Our DFT code, r²SCAN DFPT Γ-point phonons, permittivity and Born charges with their ground state (2 atoms, 7×7×7 k-mesh, further k-points of its own for the field's response): 11 s on 4 vCPUs (AMD EPYC).", "pydefect, finite-size charge corrections, 8 runs: 2 to 3 s each on 4 vCPUs (AMD EPYC), summing to 18 s.", "Its runs, timed or not, include those on the perfect crystal, and any on an element, but not those behind its hull of competing phases."]}}